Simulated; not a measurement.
{"formula": "Sr3AlSn2", "space_group": "Pnma", "property": "Mössbauer parameters", "of": {"nucleus": "119Sn"}, "method": {"name": "r²SCAN", "program": "dft", "known_error": "These runs use the DFT code's usual PAW data, as the ground state did."}, "notes": ["The parameters are for atoms at rest. Velocities are for the γ ray of 23.87 keV. The splitting has the sign of eQVzz, for the excited level's tabulated quadrupole moment Q of −132 mb (Stone, IAEA, INDC(NDS)-0833, 2021). A site's number counts its element's sites in the structure's order.", "The hyperfine field rests on the calculated magnetic order, leaves out its orbital and dipolar parts, and isn't given as a value. At Sb in Pd₂MnSb it was 15% too large (Phys. Rev. C 13, OSTI 7362589).", "The isomer shift is against CaSnO₃ or SnO₂, from the density at the nucleus by a straight line that is fitted to the measured shifts of 27 sites. How well it ranks similar crystals hasn't been tested.", "Spin–orbit coupling is left out, which can move the gradients at and beside Sn. In our tests it moved some heavy elements' by next to nothing, and Bi's in Bi₂Se₃ by over half.", "The gradients are those of the magnetic state, whose order, uneven filling of the orbitals or slight distortion can give a site a gradient or an asymmetry that the structure's symmetry forbids."], "caution": "The crystal's structure or ground state is in some doubt; see the notes after the results.", "structure": {"cell": {"a": 13.07, "b": 4.701, "c": 13.483}, "sites": [["Sr", "4c", 0.0668, 0.25, 0.1167], ["Sr", "4c", 0.1987, 0.25, 0.8006], ["Sr", "4c", 0.3752, 0.25, 0.0554], ["Al", "4c", 0.1387, 0.25, 0.3589], ["Sn", "4c", 0.3044, 0.25, 0.4855], ["Sn", "4c", 0.4693, 0.25, 0.8167]], "relaxed_in": "r²SCAN", "starting_structure": "a calculated one from the Alexandria database"}, "values": {"sites": {"Sn1": {"isomer_shift_mm_per_s": 1.91, "quadrupole_splitting_mm_per_s": 1.29, "Vzz_1e21_V_per_m2": -14.8, "asymmetry": 0.54, "Vzz_axis": "along b", "contact_hyperfine_field_T": null}, "Sn2": {"isomer_shift_mm_per_s": 1.87, "quadrupole_splitting_mm_per_s": -0.94, "Vzz_1e21_V_per_m2": 11.1, "asymmetry": 0.41, "Vzz_axis": "along b", "contact_hyperfine_field_T": null}}, "mean_isomer_shift_mm_per_s": 1.89}, "ground_state": {"method": "r²SCAN", "program": "dft", "energy_above_hull_meV_per_atom": 51, "magnetic_order": "antiferromagnetic"}, "notes_on_the_results": {"notes": ["At Sn1 the calculation gives a contact hyperfine field of size 1.6 T.", "At Sn2 the calculation gives a contact hyperfine field of size 0.3 T.", "By Löwdin's projections in the DFT code, Sn1's valence shell holds 1.32 s and 3.24 p electrons, of which the p orbital along the axis of Vzz holds 1.18 electrons, and the two across it 1.03 each on average; Sn2's valence shell holds 1.29 s and 3.15 p electrons, of which the p orbital along the axis of Vzz holds 0.90 electrons, and the two across it 1.13 each on average. These counts move charge from anions to cations, so they compare only between sites with like neighbours, and to about 0.03 electron. In our tests such counts followed large changes of a gradient, but not always those of about 10%. In a few test crystals an s electron was worth about +3.6 mm/s of shift, and a p electron −0.4.", "The remaining notes are on the crystal's structure and ground state.", "Only some starts reach its moments, and DFT often gives such a metal moments that the real one lacks, so this one's may not be real."]}, "run_times": {"this_property": ["r²SCAN single point with electric field gradients (48 atoms, 60 k-points, spin-polarised): 3.4 min on 16 vCPUs (Intel Xeon).", "r²SCAN single point with electric field gradients on a coarser k-mesh as a check (48 atoms, 40 k-points, spin-polarised): 3.2 min on 16 vCPUs (Intel Xeon).", "r²SCAN single point (48 atoms, 72 k-points, spin-polarised): 5.5 min on 16 vCPUs (AMD EPYC).", "Together these used 3.2 vCPU-hours."]}}